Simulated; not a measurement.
{"step": "CH2CHCH2NC* → CH2CHCHNC* + H*", "face": "δ-Ni₂Si(100)", "about": "Part of a network of reactions for the thermal atomic layer deposition of Ni2Si on itself. The slab was cut from the crystal at rev-vdW-DF2's lattice (a = 5.016, b = 3.715, c = 7.040 Å), and is 6.9 Å thick, with its lowest 44% of atoms held and Ni outermost. In rev-vdW-DF2 it had the lowest surface energy, by only 1 to 3%, of 57 endings of 9 low-index faces that aren't polar, each in its smallest cell, at chemical potentials midway between those of the film's equilibria with its two neighbouring solids. In rev-vdW-DF2's tests of this slab with Cl, CO and an adatom, a finer k-mesh than the energies' moved an energy of adsorption by up to 0.007 eV (0.5%), a wider cell (where the site was the same) by 0.009 eV (0.7%), and more held layers by 0.07 eV (5.0%), where the percentages are of those energies' mean size. The film is taken to be this form of the crystal, though it may grow in another, or be amorphous.", "method": "Plane-wave PAW DFT in our DFT code. rev-vdW-DF2 made the structures and vibrations, from starts that learned potentials proposed, and r²SCAN+rVV10, optB88-vdW and RPBE are single points on those structures. optB88-vdW is close kin to rev-vdW-DF2, so their agreement shows little, and RPBE has no dispersion, so it binds large fragments too weakly. A star marks what is adsorbed. Each fragment is alone in its cell on a clean face, where a film that grows is crowded and rough. Energies are electronic, with no zero-point energy unless they say so. The slab is Ni48Si24, with its lowest 32 atoms held, in a cell of 1.05 nm² by 25 Å, with a dipole correction. Its k-mesh is 2×2 shifted for structures and 3×3 for energies, which are extrapolated from a Gaussian smearing of 0.2 eV. Each energy had a search for lower electronic states. rev-vdW-DF2's also tested for a magnet, and the other methods have spin only where it found one. Wavenumbers are with the slab held still, so by the reduced mass the stretch of a bond to one of its atoms is too low, by up to about half where that atom is much the lighter. Reactants and products are each at their lowest found, and apart, from runs that aren't among those timed here. Atoms count as bonded within 1.22 times the sum of their covalent radii plus 0.1 Å, and hollows of different stacking aren't told apart.", "search": "The learned potential PET-MAD began 18 scans and 40 guesses with the bonds half made, and refined the lowest, which it also tried at 24 other places. Another learned potential climbed from 32 copies of the lowest tops. DFT tried 2 of the lowest paths, and a lower one may exist. Moves between sites and conformers are taken to be faster than the step. One calculator jumped between all these structures, which is the likely cause of any warning on its trajectory's energy.", "known_errors": ["Against 15 barriers of small molecules on Ru, Rh, Ir and NiAl, derived from measurements (three are those of functionals that match molecular beams, one of them RPBE), the mean absolute error was 0.41 eV (46% of the mean size) in rev-vdW-DF2, 0.50 (55%) in r²SCAN+rVV10, 0.35 (39%) in optB88-vdW and 0.16 (18%) in RPBE. On average rev-vdW-DF2 put the 7 from the gas 0.56 eV (77%) too low, the 5 splittings on the surface 0.29 eV (31%) too low and the 3 recombinations 0.28 eV (22%) too high. In rev-vdW-DF2, 29 differences between them of over 0.2 eV (0.87 on average) were 58% off, and 86% had the right sign. So rev-vdW-DF2 missed our pass mark (0.2 eV and 25%, with differences under 50% off and 85% right in sign). RPBE met it. Trends between faces are barely tested. No measured case had a halogen, a precursor or a large ligand, or was on Mo or a silicide.", "A random 162 steps were searched again on PET-MAD alone, about three times as hard and from another seed. In rev-vdW-DF2 its top was over 0.1 eV lower (about 14% of a typical barrier) in 24, and that much higher in 11. Only 10 of the lower ones were converged saddles that lead to the products, and those were at most 0.5 eV lower.", "As a test of the program alone, VASP made r²SCAN+rVV10 single points on the same structures for 1099 steps of smaller fragments without spin. Its barriers differed from our DFT code's by a mean 0.004 eV (0.6% of their mean size), and by at most 0.03."], "outcome": "The top is a saddle that was converged on DFT's forces, with a negative curvature along its mode. DFT relaxations from its two sides gave the structures before and after it. Those could stop at 0.05 eV/Å, so either may be a shelf and no true minimum.", "top_above_the_reactants_eV": {"rev-vdW-DF2": 0.89, "r²SCAN+rVV10": 0.89, "optB88-vdW": 0.98, "RPBE": 1.04, "range": "0.15 eV, 16% of their mean size (0.09 eV without RPBE)"}, "reaction_energy_eV": {"rev-vdW-DF2": 0.33, "r²SCAN+rVV10": 0.35, "optB88-vdW": 0.4, "RPBE": 0.46, "range": "0.13 eV, 34% of their mean size (0.07 eV without RPBE)", "signs": "agree"}, "rates": {"about": "By transition-state theory, at kT/h over the highest in free energy of the top and the two sides, with no tunnelling, diffusion or count of equivalent paths. Where two fragments meet, a constant is per site, and is to be multiplied by both coverages. The adsorbate's atoms vibrate harmonically on a rigid slab, with imaginary modes and those under 50 cm⁻¹ raised to that, which understates the entropy of what is loosely bound.", "°C": [200, 300, 400], "forward": {"rev-vdW-DF2_zero_point_change_to_the_top_eV": -0.16, "rev-vdW-DF2_prefactor_over_the_top_at_300_°C_per_s": "4.7e+12", "log10_rate_constant_per_s": {"rev-vdW-DF2": [4.8, 6.2, 7.3], "r²SCAN+rVV10": [4.8, 6.2, 7.2], "optB88-vdW": [3.9, 5.4, 6.6], "RPBE": [3.2, 4.9, 6.1], "range": [1.6, 1.3, 1.2], "range_without_RPBE": [0.9, 0.8, 0.7]}}, "backward": {"rev-vdW-DF2_zero_point_change_to_the_top_eV": 0.01, "rev-vdW-DF2_prefactor_over_the_top_at_300_°C_per_s": "6.2e+12", "log10_rate_constant_per_s": {"rev-vdW-DF2": [6.7, 7.8, 8.6], "r²SCAN+rVV10": [6.9, 7.9, 8.7], "optB88-vdW": [6.5, 7.6, 8.4], "RPBE": [6.5, 7.6, 8.4], "range": [0.4, 0.3, 0.3], "range_without_RPBE": [0.4, 0.3, 0.3]}}}, "in_rev-vdW-DF2": {"apart": {"CH2CHCH2NC*": "C to 1 Ni (×3)", "CH2CHCHNC*": "C to 1 Ni (×4)", "H*": "H to 2 Ni"}, "along_the_path": {"before": {"eV_against_the_top_on_the_structures_mesh": -0.32, "parting_C3–H5_Å": 1.14, "bonded": "C to 1 Ni (×3)"}, "top": {"eV_against_the_top_on_the_structures_mesh": 0.0, "parting_C3–H5_Å": 1.58, "bonded": "C to 1 Ni (×4); H to 1 Ni"}, "after": {"eV_against_the_top_on_the_structures_mesh": -0.36, "parting_C3–H5_Å": 2.45, "bonded": "C to 1 Ni (×4); H to 1 Ni and 1 Si"}}, "at_the_top": {"bonds_to_the_slab_Å": {"C1–Ni(s)": [1.78], "C3–Ni(s)": [2.08], "H5–Ni(s)": [1.51], "C6–Ni(s)": [2.23], "C8–Ni(s)": [2.02]}, "own_bonds_Å": {"C1–N2": 1.2, "N2–C3": 1.41, "C3–C6": 1.47, "C6–C8": 1.43}, "bader_charge_e": -0.41, "bader_charges_e": {"C1": 0.67, "N2": -1.35, "C3": 0.33, "C6": -0.1, "C8": -0.12}, "work_function_eV": {"clean": 4.95, "with_it": 4.48}, "d_band_centre_of_the_bonded_atoms_when_clean_eV": -1.44, "largest_move_of_a_slab_atom_Å": 0.42, "wavenumbers_cm-1": "828i 64 99 160 253 284 354 373 396 422 493 602 630 705 871 897 912 1000 1055 1127 1201 1296 1357 1435 1872 1894 3013 3021 3046 3097", "structure_Å": "C1 0.00 0.00 1.59; N2 -0.67 0.69 2.31; C3 -1.70 1.65 2.16; H4 -2.45 1.59 2.95; H5 -2.73 0.92 1.21; C6 -1.32 3.03 1.84; H7 -2.10 3.76 2.08; C8 0.01 3.54 1.70; H9 0.85 2.86 1.86; H10 0.17 4.56 2.08; Ni(s) 0.58 -0.71 0.07; Ni(s) -2.24 1.89 0.16; Ni(s) -0.40 3.61 -0.27"}}, "run_times": ["a search for a fragment's poses with the learned potential PET-MAD (82 atoms): 655 s on 16 vCPUs (AMD EPYC).", "a search for a step's saddles with the learned potential PET-MAD (82 atoms): 1,045 s on 16 vCPUs (Intel Xeon).", "rev-vdW-DF2 search for a saddle and its ends in our DFT code, with the learned potential PET-MAD choosing the steps (82 atoms): 559 s on 16 vCPUs (AMD EPYC).", "rev-vdW-DF2 relaxation of a slab in our DFT code (72 atoms): 23 s on 16 vCPUs (AMD EPYC).", "rev-vdW-DF2 single point on a slab in our DFT code, with a search for lower electronic states, 3 runs (72 to 82 atoms): 17 to 266 s each on 16 vCPUs (AMD EPYC).", "r²SCAN+rVV10 single point on a slab in our DFT code, with a search for lower electronic states, 2 runs (72 to 82 atoms): 100 to 181 s each on 16 vCPUs (AMD EPYC).", "optB88-vdW single point on a slab in our DFT code, with a search for lower electronic states, 2 runs (72 to 82 atoms): 37 to 57 s each on 16 vCPUs (AMD EPYC).", "RPBE single point on a slab in our DFT code, with a search for lower electronic states, 2 runs (72 to 82 atoms): 30 to 54 s each on 16 vCPUs (AMD EPYC, Intel Xeon).", "searches for saddles and their ends with a learned potential, and not DFT (82 atoms): 26 s on one shared H100.", "rev-vdW-DF2 force constants of an adsorbate by finite differences in our DFT code, 2 runs (82 atoms): 646 to 1,172 s each on 16 vCPUs (Intel Xeon)."]}